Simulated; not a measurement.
{"formula": "CsYSeS", "space_group": "P-3m1", "property": "Bader charges", "method": {"name": "r²SCAN+rVV10, with Bader's analysis of the density", "program": "our DFT code", "known_error": "In our tests on over 100 crystals, our DFT code's and VASP's mean charges of an element differed by 0.01 e in the median, and by about 0.3 e at most, in perchlorates, where our DFT code's match a calculation with all the electrons."}, "notes": ["Sites are numbered by element in the order of the structure's list, and are given only where an element's atoms differ by 0.05 e or more.", "A Bader charge is not an oxidation state: in a salt it's usually smaller, and in an alloy it also counts how the atoms share the space.", "Our own script averages the atoms' charges, and gives any maximum of the density on a bond between two like atoms of a non-metal or metalloid to those atoms.", "The remaining notes are on the crystal's structure and ground state.", "The gap in r²SCAN+rVV10 is typically 20 to 30% too narrow, by our tests."], "values": {"mean_charges_e": {"Cs": 0.77, "Y": 2.01, "Se": -1.37, "S": -1.42}, "charges_of_unlike_sites_e": {"Y1": 2.05, "Y2": 1.97}, "mean_basin_volumes_Å3": {"Cs": 35.7, "Y": 15.1, "Se": 36.7, "S": 33.3}}, "structure": {"cell": {"a": 4.135, "c": 16.308}, "sites": [["Cs", "2d", "1/3", "2/3", 0.2428], ["Y", "1a", 0, 0, 0], ["Y", "1b", 0, 0, 0.5], ["Se", "2d", "1/3", "2/3", 0.5973], ["S", "2d", "1/3", "2/3", 0.9117]], "relaxed_in": "r²SCAN+rVV10", "starting_structure": "a calculated one from the Open Quantum Materials Database"}, "ground_state": {"method": "r²SCAN+rVV10", "program": "our DFT code", "energy_above_hull_meV_per_atom": 4, "magnetic_order": "none"}, "run_times": {"this_property": ["Our DFT code, r²SCAN+rVV10 single point with Bader charges (8 atoms, 225 k-points): 25 s on 4 vCPUs (Intel Xeon)."]}}